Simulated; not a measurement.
{"title": "On α-AlF₃(01-12) at its fivefold site, one Al atom takes 1 I in exchange for the surface's halide", "sort": "ligand exchange", "process": "A model of a step in thermal atomic layer etching. Materials and reagents are varied systematically, so this pair needn't be a known or workable etch.", "surface": "α-AlF₃(01-12) at its fivefold site. The reacting atom is one of the top Al atoms, chosen for its low coordination. It starts with 5 F as neighbours, of which no F is terminal.", "notation": "Each energy is that of its equation's right side less the left, so it's negative where energy is released. What isn't in square brackets is a gas.", "series": [{"series": "On fluorides and fluorinated surfaces, a metal atom takes 1 I in exchange for the surface's halide", "what_changes": "the surface", "here": "α-AlF₃(01-12) at its fivefold site"}, {"series": "On surfaces of AlF₃, a metal atom takes 1 I in exchange for the surface's halide", "what_changes": "the face or the site", "here": "α-AlF₃(01-12) at its fivefold site"}, {"series": "On the fivefold site of the (01-12) face of a trifluoride of corner-sharing octahedra, a metal atom takes 1 I in exchange for the surface's halide", "what_changes": "the compound", "here": "AlF₃"}, {"series": "On α-AlF₃(01-12) at its fivefold site, one Al atom takes 1 of an anionic ligand in exchange for the surface's halide", "what_changes": "the ligand", "here": "I"}, {"series": "On α-AlF₃(01-12) at its fivefold site, one Al atom takes one I after another", "what_changes": "their number", "here": 1}], "method": {"slab": "The slab was cut from the crystal, at r²SCAN+rVV10's lattice, as a stoichiometric and nonpolar one whose ending the learned potential PET-MAD chose. Both its sides were relaxed in r²SCAN+rVV10 before its lowest atoms were held. For this record DFT relaxed all but the 56 held atoms of the slab's 192 (Al₄₈F₁₄₄), in a periodic cell of 13.87 by 13.87 Å at 88° (1.92 nm²) that is 30 Å high.", "dft": "Plane-wave PAW DFT in our DFT code, with a cutoff of 570 eV (around which the plane waves fade out), the Γ point alone, Gaussian smearing of 0.02 eV and a dipole correction. Each gas is one molecule in a box, at the same cutoff. Structures were converged on r²SCAN+rVV10's own forces, to 0.03 eV/Å unless a doubt says otherwise, by our optimiser, in which a learned potential only chooses the next point. Each energy is then a single point with a search for lower electronic states, magnetic ones included. The values in HSE06-D3(BJ), rev-vdW-DF2, RPBE and ωB97M-V are such single points on r²SCAN+rVV10's structures, and not those methods' own minima or saddles. RPBE has no dispersion term, so can put a state that dispersion binds, as it does a large adsorbed molecule, far too high. The values on a finer k-mesh are single points on the same structures.", "search": "Each changed surface was searched with the potential PET-MAD-S 1.6, learned from r²SCAN without spin, with D3(BJ) added, in 240 to 576 relaxations from random starts, short hot dynamics, ligands placed anew and hops of anions. Only forms in which every ligand is whole and bonded to the reacting atom, and no other metal atom has moved by over 1.6 Å, were counted. Those counts include a deeper search, from new starts and with more moves of anions, for the surface without its Al atom and 3 F. For the surface with 1 I on its Al atom and 1 F fewer, DFT also relaxed a form that was found from another start. The vacancy was also searched without the limit on moves. More starts were then made from these states' forms and their relatives' (with other ligands, or more or fewer, on this slab or a like one), and most were first relaxed and ranked with a second learned potential. Such a start led DFT to the given form of [the surface without its Al atom and 3 F, with its other metal atoms free to change sites]. This record's counts and times leave out that ranking, and the starts that weren't kept. Molecules' shapes and spins were searched with the learned potential OrbMol-v2. DFT relaxed the lowest one or few of each, and its own lowest is given. A lower form may exist.", "crystal": "The bulk crystal is AlF₃ in the space group R-3c, relaxed in r²SCAN+rVV10, with a 5×5×5 mesh of k-points."}, "known_errors": ["This sort missed our check against the temperatures at which chlorosilanes and TiCl₄ begin to etch fluoride powders, which tests only an order. Over 17 cases, the energy of an atom's whole removal from one flat face in r²SCAN+rVV10 put 28 of 38 like pairs (74%) in the measured order, where the mark was 75% and chance gives 50%. Those cases rest on seven slabs, and no other ligand or sort of surface was tested.", "A search with twice the effort and another seed led DFT to a form of one of the changed surfaces over 0.1 eV lower in 11 of 46 repeated cases (by up to 1.33 eV). Those repeats were made without any deeper search. On halides, slabs with 1.5 to 2.1 times the atoms changed 12 cases' energies by 0.076 eV on average (2.1% of their mean size), and by at most 0.22. VASP, on the same structures and where it found the same total moments, changed 26 cases' energies by 0.035 eV on average (1.3% of their mean size), and by at most 0.18. A finer k-mesh changed 24 cases' energies by 0.007 eV on average (0.2% of their mean size), and by at most 0.08.", "With two or more ligands on the atom, one search alone can miss a far lower form. ", "Molecules and crystals passed our check of the changes between like cases, against measured or tabulated enthalpies, which include the vibrations that these energies lack. r²SCAN+rVV10's mean errors, with their shares of the enthalpies' mean size, were 0.17 eV (5%) for 19 sublimations of halides, 0.10 eV (9%) for 13 gaseous dimers and adducts, 0.31 eV (33%) for 9 gas reactions that each exchange two to four F for Cl (half of it from InF₃ alone) and 0.33 eV (35%) for 4 reactions that form gaseous acetylacetonates. In the first two groups its values mostly lie above the enthalpies. On r²SCAN+rVV10's structures the four shares were 4, 8, 50 and 52% in HSE06-D3(BJ); 11, 10, 39 and 46% in rev-vdW-DF2; 43, 42, 41 and 53% in RPBE; 4, 5, 35 and 24% in ωB97M-V.", "Energies are electronic ones, extrapolated to no smearing, with no zero-point, thermal or entropy terms and no spin–orbit coupling. They hold for this slab and coverage, and the slab's size wasn't varied for this case.", "These are differences between minima. No barrier was calculated, nor any decomposition of the ligands, and each gas is the one written molecule, though some would condense or form larger ones."], "values": [{"quantity": "energy to take up the last ligand from its acid", "definition": "[the starting surface] + HI → [the surface with 1 I on its Al atom and 1 F fewer] + HF", "eV": {"r²SCAN+rVV10": 0.54, "HSE06-D3(BJ)": 0.36, "rev-vdW-DF2": 0.54, "RPBE": 0.76, "ωB97M-V": 0.49, "r²SCAN+rVV10 on a finer k-mesh": 0.54}, "agreement": "The 4 methods with dispersion agree on the sign, and span 0.18 eV, or 33% of r²SCAN+rVV10's value. RPBE, without dispersion, has the same sign as r²SCAN+rVV10."}, {"quantity": "energy for the atom to leave with its ligands", "definition": "[the surface with 1 I on its Al atom and 1 F fewer] → [the surface without its Al atom and 3 F] + AlF₂I", "eV": {"r²SCAN+rVV10": 5.48, "HSE06-D3(BJ)": 5.08, "rev-vdW-DF2": 4.56, "RPBE": 2.74, "ωB97M-V": 5.3, "r²SCAN+rVV10 on a finer k-mesh": 5.48}, "agreement": "The 4 methods with dispersion agree on the sign, and span 0.92 eV, or 17% of r²SCAN+rVV10's value. RPBE, without dispersion, has the same sign as r²SCAN+rVV10."}, {"quantity": "energy for the atom to leave as its plain halide", "definition": "[the starting surface] → [the surface without its Al atom and 3 F] + AlF₃", "eV": {"r²SCAN+rVV10": 5.7, "HSE06-D3(BJ)": 5.23, "rev-vdW-DF2": 4.76, "RPBE": 3.24, "ωB97M-V": 5.46, "r²SCAN+rVV10 on a finer k-mesh": 5.7}, "agreement": "The 4 methods with dispersion agree on the sign, and span 0.94 eV, or 16% of r²SCAN+rVV10's value. RPBE, without dispersion, has the same sign as r²SCAN+rVV10."}, {"quantity": "energy of the whole removal from this site", "definition": "[the starting surface] + HI → [the surface without its Al atom and 3 F] + AlF₂I + HF", "eV": {"r²SCAN+rVV10": 6.01, "HSE06-D3(BJ)": 5.45, "rev-vdW-DF2": 5.1, "RPBE": 3.51, "ωB97M-V": 5.78, "r²SCAN+rVV10 on a finer k-mesh": 6.01}, "agreement": "The 4 methods with dispersion agree on the sign, and span 0.91 eV, or 15% of r²SCAN+rVV10's value. RPBE, without dispersion, has the same sign as r²SCAN+rVV10."}, {"quantity": "energy of the vacancy's healing", "definition": "[the surface without its Al atom and 3 F] → [the surface without its Al atom and 3 F, with its other metal atoms free to change sites]", "eV": {"r²SCAN+rVV10": -0.71, "HSE06-D3(BJ)": -0.54, "rev-vdW-DF2": -0.72, "RPBE": -0.78, "ωB97M-V": -0.74, "r²SCAN+rVV10 on a finer k-mesh": -0.71}, "agreement": "The 4 methods with dispersion agree on the sign, and span 0.20 eV, or 28% of r²SCAN+rVV10's value. RPBE, without dispersion, has the same sign as r²SCAN+rVV10."}, {"quantity": "energy of the whole removal from the bulk crystal", "definition": "[one Al atom's share of the bulk crystal] + HI → AlF₂I + HF", "eV": {"r²SCAN+rVV10": 3.75, "HSE06-D3(BJ)": 3.35, "rev-vdW-DF2": 3.18, "RPBE": 2.09, "ωB97M-V": 3.58}, "agreement": "The 4 methods with dispersion agree on the sign, and span 0.57 eV, or 15% of r²SCAN+rVV10's value. RPBE, without dispersion, has the same sign as r²SCAN+rVV10."}, {"quantity": "dimerisation energy of the product", "definition": "2 AlF₂I → (AlF₂I)₂", "eV": {"r²SCAN+rVV10": -2.11, "HSE06-D3(BJ)": -1.97, "rev-vdW-DF2": -1.79, "RPBE": -1.44, "ωB97M-V": -2.0, "r²SCAN+rVV10 on a finer k-mesh": -2.11}, "agreement": "The 4 methods with dispersion agree on the sign, and span 0.32 eV, or 15% of r²SCAN+rVV10's value. RPBE, without dispersion, has the same sign as r²SCAN+rVV10."}, {"quantity": "energy to take up the last ligand from another reagent", "definition": "[the starting surface] + SiI₄ → [the surface with 1 I on its Al atom and 1 F fewer] + SiFI₃", "eV": {"r²SCAN+rVV10": -0.03, "HSE06-D3(BJ)": -0.01, "rev-vdW-DF2": 0.04, "RPBE": 0.28, "ωB97M-V": -0.09, "r²SCAN+rVV10 on a finer k-mesh": -0.03}, "agreement": "The 4 methods with dispersion disagree on the sign, and span 0.13 eV."}, {"quantity": "energy of the whole removal from this site by that reagent", "definition": "[the starting surface] + SiI₄ → [the surface without its Al atom and 3 F] + AlF₂I + SiFI₃", "eV": {"r²SCAN+rVV10": 5.44, "HSE06-D3(BJ)": 5.07, "rev-vdW-DF2": 4.6, "RPBE": 3.03, "ωB97M-V": 5.21, "r²SCAN+rVV10 on a finer k-mesh": 5.44}, "agreement": "The 4 methods with dispersion agree on the sign, and span 0.84 eV, or 15% of r²SCAN+rVV10's value. RPBE, without dispersion, has the same sign as r²SCAN+rVV10."}], "notes": ["In the search for the surface with 1 I on its Al atom and 1 F fewer, the learned potential met a form 0.11 eV below the given one, in which a ligand was no longer bonded to the reacting atom, and which DFT didn't calculate. That form was passed over, so the state may be metastable.", "The energies of leaving and removal are to the vacancy at the atom's own site. Adding the energy of healing gives them once its neighbours have moved."], "states": {"about": "All of these are r²SCAN+rVV10's, unless a key names another method. An atom's number is its place in the cell, and a bonded neighbour is any atom within about 1.3 times the sum of the covalent radii. A slab's gap and edges are those of the whole thin slab at its k-points, surface states and underside included, so they aren't the material's own. Where a molecule has no bound empty level, its LUMO is a state of its box. The dipole is the whole cell's, and is positive where its positive end is on top. Numbers differ from state to state. Positions are those of the reacting atom, its ligands and their bonded neighbours, or of the atoms around a vacancy, with the vacuum along +z.", "each": [{"state": "the starting surface", "formula": "Al₄₈F₁₄₄", "bonded_neighbours_Å": {"Al16": "F102 1.73, F103 1.75, F101 1.76, F100 1.76, F104 1.76"}, "bonds_that_tie_it_to_the_surface_Å": {"Al16": [1.73, 1.75, 1.76, 1.76, 1.76]}, "bader_charges_e": {"Al16": 2.66}, "gap_eV": {"r²SCAN+rVV10": 6.76, "HSE06-D3(BJ)": 8.2}, "band_edges_from_the_vacuum_eV": {"r²SCAN+rVV10": {"highest_filled": -10.18, "lowest_empty": -3.42}, "HSE06-D3(BJ)": {"highest_filled": -11.37, "lowest_empty": -3.17}}, "dipole_e_Å": 0.0, "positions_Å": "Al16 10.92 3.88 14.53; F100 12.66 4.09 14.42; F101 10.80 5.52 15.13; F102 10.51 4.20 12.88; F103 9.29 3.56 15.10; F104 11.20 2.14 14.41"}, {"state": "the surface with 1 I on its Al atom and 1 F fewer", "formula": "Al₄₈IF₁₄₃", "other_starts_relaxed_by_dft_lie_higher_by_eV": [0.51, 0.81, 0.85, 1.06], "bonded_neighbours_Å": {"Al16": "F103 1.76, F100 1.77, F101 1.79, F102 1.80, F104 1.82, I192 3.04"}, "bonds_that_tie_it_to_the_surface_Å": {"Al16": [1.76, 1.77, 1.79, 1.8, 1.82]}, "ligands'_bonds_to_metal_atoms_Å": ["I: I192–Al16 3.04, I192–Al18 2.67"], "rise_from_its_starting_place_Å": 0.11, "bader_charges_e": {"Al16": 2.63, "I192": -0.69}, "gap_eV": {"r²SCAN+rVV10": 4.55, "HSE06-D3(BJ)": 5.27}, "band_edges_from_the_vacuum_eV": {"r²SCAN+rVV10": {"highest_filled": -7.78, "lowest_empty": -3.23}, "HSE06-D3(BJ)": {"highest_filled": -8.25, "lowest_empty": -2.98}}, "dipole_e_Å": 0.24, "positions_Å": "Al16 10.95 3.77 14.64; Al18 10.89 0.44 14.82; F100 12.69 4.01 14.47; F101 10.82 5.48 15.14; F102 10.59 4.20 12.93; F103 9.23 3.53 14.96; F104 11.19 2.07 14.05; I192 10.98 1.91 17.04"}, {"state": "HI", "formula": "HI", "bonded_neighbours_Å": {"H1": "I2 1.61"}, "bader_charges_e": {"H1": -0.06, "I2": 0.06}}, {"state": "HF", "formula": "HF", "bonded_neighbours_Å": {"H1": "F2 0.92"}, "bader_charges_e": {"H1": 0.72, "F2": -0.72}}, {"state": "the surface without its Al atom and 3 F", "formula": "Al₄₇F₁₄₁", "other_starts_relaxed_by_dft_lie_higher_by_eV": [0.11, 0.18, 0.31], "bonded_neighbours_Å": {"F100": "Al14 1.70", "F101": "Al17 1.64", "Al35": "F176 1.64, F146 1.74, F91 1.78, F103 1.85, F141 1.87", "Al15": "F174 1.64, F98 1.77, F97 1.80, F99 1.82, F137 1.84", "Al17": "F101 1.64, F60 1.76, F114 1.81, F64 1.83, F102 1.83", "Al44": "F179 1.64, F171 1.72, F166 1.77, F167 1.85, F172 1.88", "F99": "Al43 1.78, Al15 1.82", "Al43": "F170 1.73, F168 1.75, F172 1.76, F169 1.77, F99 1.78"}, "gap_eV": {"r²SCAN+rVV10": 6.02, "HSE06-D3(BJ)": 7.42}, "dipole_e_Å": 0.46, "positions_Å": "Al15 11.12 7.30 14.75; Al17 10.87 0.34 14.80; Al35 7.53 3.87 14.70; Al43 14.56 7.33 14.50; Al44 14.53 3.80 14.86; F99 12.89 7.02 15.03; F100 10.51 4.28 12.85; F101 11.01 1.89 15.33"}, {"state": "AlF₂I", "formula": "AlIF₂", "bonded_neighbours_Å": {"Al1": "F3 1.63, F2 1.63, I4 2.43"}, "bader_charges_e": {"Al1": 2.48, "F2": -0.87, "F3": -0.87, "I4": -0.73}, "homo_lumo_gap_eV": {"r²SCAN+rVV10": 5.48, "HSE06-D3(BJ)": 5.95}, "positions_Å": "Al1 8.23 8.11 7.44; F2 9.34 8.62 6.36; F3 6.66 8.11 7.00; I4 8.90 7.37 9.66"}, {"state": "AlF₃", "formula": "AlF₃", "bonded_neighbours_Å": {"Al1": "F4 1.63, F3 1.63, F2 1.63"}, "bader_charges_e": {"Al1": 2.6, "F4": -0.87}}, {"state": "the surface without its Al atom and 3 F, with its other metal atoms free to change sites", "formula": "Al₄₇F₁₄₁", "other_starts_relaxed_by_dft_lie_higher_by_eV": [0.34, 0.46, 0.76, 0.89], "bonded_neighbours_Å": {"Al44": "F101 1.77, F100 1.78, F99 1.81, F91 1.90, F102 1.93, F142 1.97", "F102": "Al17 1.89, Al44 1.93", "F99": "Al44 1.81, Al15 1.90", "F100": "Al44 1.78, Al14 1.80", "F101": "Al44 1.77, Al35 1.84", "Al35": "F177 1.63, F175 1.81, F104 1.82, F178 1.83, F101 1.84", "Al16": "F136 1.76, F149 1.78, F105 1.80, F178 1.82, F104 1.82, F103 1.83", "Al33": "F171 1.63, F148 1.77, F147 1.80, F172 1.81, F166 1.89"}, "gap_eV": {"r²SCAN+rVV10": 6.68, "HSE06-D3(BJ)": 8.1}, "dipole_e_Å": 0.27}, {"state": "(AlF₂I)₂", "formula": "Al₂I₂F₄", "bonded_neighbours_Å": {"Al1": "F2 1.63, F3 1.80, F7 1.80, I4 2.43", "Al5": "F6 1.63, F7 1.80, F3 1.80, I8 2.43"}, "bader_charges_e": {"Al1": 2.52, "Al5": 2.52, "F7": -0.91, "I8": -0.74}}, {"state": "SiI₄", "formula": "SiI₄", "bonded_neighbours_Å": {"Si1": "I5 2.44, I3 2.44, I2 2.44, I4 2.44"}, "bader_charges_e": {"Si1": 2.04, "I5": -0.51}}, {"state": "SiFI₃", "formula": "SiI₃F", "bonded_neighbours_Å": {"Si1": "F2 1.58, I5 2.42, I3 2.42, I4 2.42"}, "bader_charges_e": {"Si1": 2.5, "F2": -0.87, "I5": -0.54}}]}, "doubts": ["Some of these results are doubtful; see the notes after them."], "notes_on_the_results": {"doubts": ["With 1 I, that I has taken the place of a neighbouring Al's terminal F, and only leans over to the reacting Al. "]}, "run_times": ["r²SCAN+rVV10 relaxation in our DFT code, with the learned potential PET-MAD choosing the steps, 15 runs (188 to 192 atoms): 57 to 405 s each on 16 vCPUs (AMD EPYC, AMD EPYC 9755, Intel Xeon, Intel Xeon 6975P-C).", "r²SCAN+rVV10 single point in our DFT code, with a search for lower electronic states, 19 runs (188 to 192 atoms): 75 to 707 s each on 16 vCPUs (AMD EPYC, AMD EPYC 9755, Intel Xeon, Intel Xeon 6975P-C).", "search for low forms with the learned potential PET-MAD and D3(BJ), 3 runs (188 to 192 atoms): 4,120 to 7,490 s each on 16 vCPUs (AMD EPYC).", "search for low forms with the learned potential PET-MAD and D3(BJ), 3 runs (188 to 192 atoms): 2,976 to 3,801 s each on 32 vCPUs (AMD EPYC).", "rev-vdW-DF2 single point in our DFT code, with a search for lower electronic states, 4 runs (188 to 192 atoms): 57 to 162 s each on 16 vCPUs (AMD EPYC, AMD EPYC 9755).", "RPBE single point in our DFT code, with a search for lower electronic states, 4 runs (188 to 192 atoms): 40 to 109 s each on 16 vCPUs (AMD EPYC, AMD EPYC 9755).", "HSE06-D3(BJ) single point in our DFT code, with a search for lower electronic states, 2 runs (188 to 192 atoms): 16 to 24 s each on one H200.", "ωB97M-V single point in our DFT code, with a search for lower electronic states, 2 runs (188 to 192 atoms): 45 to 52 s each on one H200.", "HSE06-D3(BJ) single point in our DFT code, with a search for lower electronic states, 2 runs (188 to 192 atoms): 21 to 29 s each on one H100.", "ωB97M-V single point in our DFT code, with a search for lower electronic states, 2 runs (188 to 192 atoms): 46 to 50 s each on one H100.", "search for a molecule's low forms with the learned potential OrbMol-v2, 7 runs (2 to 7 atoms): 9 to 29 s each on 8 vCPUs (AMD EPYC).", "r²SCAN+rVV10 relaxation of a molecule in our DFT code, with the learned potential OrbMol-v2 choosing the steps, 7 runs (2 to 8 atoms): 12 to 20 s each on 16 vCPUs (AMD EPYC).", "r²SCAN+rVV10 single point of a molecule in our DFT code, with a search for lower electronic states, 12 runs (2 to 5 atoms): 27 to 80 s each on 8 vCPUs (AMD EPYC, AMD EPYC 9755, Intel Xeon).", "rev-vdW-DF2 single point of a molecule in our DFT code, with a search for lower electronic states, 6 runs (2 to 5 atoms): 18 to 25 s each on 8 vCPUs (AMD EPYC).", "RPBE single point of a molecule in our DFT code, with a search for lower electronic states, 6 runs (2 to 5 atoms): 9 to 17 s each on 8 vCPUs (AMD EPYC).", "HSE06-D3(BJ) single point of a molecule in our DFT code, with a search for lower electronic states, 4 runs (2 to 4 atoms): 19 to 36 s each on 8 vCPUs (AMD EPYC).", "ωB97M-V single point of a molecule in our DFT code, with a search for lower electronic states, 4 runs (2 to 4 atoms): 63 to 90 s each on 8 vCPUs (AMD EPYC).", "r²SCAN+rVV10 single point of a molecule in our DFT code, with a search for lower electronic states, 2 runs (8 atoms): 30 to 69 s each on 16 vCPUs (AMD EPYC, Intel Xeon).", "rev-vdW-DF2 single point of a molecule in our DFT code, with a search for lower electronic states (8 atoms): 18 s on 16 vCPUs (AMD EPYC).", "RPBE single point of a molecule in our DFT code, with a search for lower electronic states (8 atoms): 11 s on 16 vCPUs (AMD EPYC).", "HSE06-D3(BJ) single point of a molecule in our DFT code, with a search for lower electronic states, 3 runs (5 to 8 atoms): 11 to 17 s each on one H200.", "ωB97M-V single point of a molecule in our DFT code, with a search for lower electronic states, 3 runs (5 to 8 atoms): 16 to 20 s each on one H200.", "r²SCAN+rVV10 single point of the bulk crystal in our DFT code, with a search for lower electronic states (8 atoms): 4 s on 16 vCPUs (AMD EPYC).", "rev-vdW-DF2 single point of the bulk crystal in our DFT code, with a search for lower electronic states (8 atoms): 4 s on 16 vCPUs (AMD EPYC).", "RPBE single point of the bulk crystal in our DFT code, with a search for lower electronic states (8 atoms): 3 s on 16 vCPUs (AMD EPYC).", "HSE06-D3(BJ) single point of the bulk crystal in our DFT code, with a search for lower electronic states (8 atoms): 42 s on 16 vCPUs (AMD EPYC).", "ωB97M-V single point of the bulk crystal in our DFT code, with a search for lower electronic states (8 atoms): 23 s on one H200."]}